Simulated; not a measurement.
{"formula": "MnPaSbO6", "space_group": "P-31c", "property": "refractive index and optical absorption", "method": {"name": "r²SCAN+U by independent particles, moved to HSE06's gap, without excitons, local fields, phonons or spin–orbit coupling", "program": "dft", "known_error": "We have no test on magnets, and in our tests on 54 other crystals with direct gaps over 1.2 eV, it missed the refractive index measured below the gap by 3% on average."}, "notes": ["Spin–orbit coupling, which is left out, narrows the band gap by an estimated 0.11 eV, and may move the onsets by as much.", "The onsets share the error of HSE06's gap. In our tests on eight chalcogenides of divalent manganese, HSE06 missed the measured gap by 0.3 eV on average, and was about 1 eV too narrow in the one oxide.", "The remaining notes are on the crystal's structure and ground state.", "Few compounds of Pa have been made, so a missing competing phase is likelier than usual.", "In our tests on oxides of divalent Mn or Ni, the gap in r²SCAN with a U was mostly too narrow, by up to 1.8 eV.", "With spin–orbit coupling a gap in r²SCAN+U is usually too narrow, so it needn't be nearer the real one than the gap without.", "r²SCAN+U can choose the wrong magnetic order, or give one to a crystal that really has none."], "values": {"refractive_index_at_long_wavelengths": 2.0, "electronic_permittivity": 4.0, "refractive_index_at_589_nm": 2.05, "refractive_index_at_589_nm_by_polarisation": {"across c": 2.1, "along c": 1.94}, "birefringence_at_long_wavelengths": 0.148, "birefringence_at_589_nm": 0.157, "abbe_number": 31, "onset_of_direct_absorption_at_1_per_μm_eV": 4.15, "onset_above_band_gap_eV": 0.18, "onset_of_direct_absorption_at_10_per_μm_eV": 4.76, "direct_absorption_at_589_nm_per_μm": 0, "efficiency_of_an_ideal_solar_cell_0.5_μm_thick_by_direct_absorption_percent": 0.0}, "structure": {"cell": {"a": 5.521, "c": 9.043}, "sites": [["Mn", "2b", 0, 0, 0], ["Pa", "2c", "1/3", "2/3", 0.25], ["Sb", "2d", "2/3", "1/3", 0.25], ["O", "12i", 0.0271, 0.3612, 0.6319]], "relaxed_in": "r²SCAN+U (U = 1.7 eV on Mn)", "starting_structure": "a calculated one from the Alexandria database"}, "ground_state": {"method": "r²SCAN+U", "program": "dft", "energy_above_hull_meV_per_atom": 177, "magnetic_order": "antiferromagnetic"}, "notes_on_the_results": {"notes": ["Every transition is moved up by 1.23 eV, which makes the least direct gap 4.13 eV, as in HSE06. The band gap in HSE06 is 3.96 eV, and without phonons nothing is absorbed between the two.", "The transition across r²SCAN+U's least direct gap, at M, is weak: its Kane energy 2|p|²/m is 0.02 eV, as a mean over polarisations (0.02 across c and 0.00 along c). No transition at that point up to 3.0 eV higher has a mean Kane energy of 1 eV.", "The polarisations' onsets lie close together: their spread, from where one reaches 1 per μm to where all do, is 0.06 eV.", "Up to 11 eV, the mean ε₂, smoothed by 0.1 eV, has peaks of 0.95 at 4.8 eV and 5.6 at 9.8 eV.", "In a magnet one shift for all transitions is crude, and those within an ion's own shell, which colour many such crystals, are missing. If p, d or f levels of Pa and Sb form a band edge, spin–orbit coupling mixes them, which can brighten a weak or forbidden transition, though not one that parity forbids. r²SCAN+U misplaces the f levels of Pa, so the transitions from or to them are unreliable."]}, "run_times": {"this_property": ["HSE06 single point with band energies (18 atoms, 48 k-points, bands at 2 k-points, spin-polarised): 2.0 min on 16 vCPUs (Intel Xeon).", "r²SCAN+U single point with independent-particle optics, 2 runs (18 atoms, 196 k-points, spin-polarised): 36 s (1 k-point for the optics, 63 empty bands) and 16 min (87 empty bands, k·p interpolation between the k-points) on 16 vCPUs (Intel Xeon).", "Together these used 4.9 vCPU-hours."]}}